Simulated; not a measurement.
{"formula": "Y2Be2GeO7", "space_group": "P-42_1m", "property": "band gap", "method": {"name": "HSE06, without phonons or spin–orbit coupling, but for the values that name the coupling", "program": "dft"}, "structure": {"cell": {"a": 7.393, "c": 4.785}, "sites": [["Y", "4e", 0.1585, 0.6585, 0.4949], ["Be", "4e", 0.3648, 0.8648, 0.0479], ["Ge", "2a", 0, 0, 0], ["O", "2c", 0, 0.5, 0.8138], ["O", "4e", 0.3577, 0.8577, 0.7182], ["O", "8f", 0.0814, 0.1711, 0.7842]], "relaxed_in": "r²SCAN", "starting_structure": "a measured one from the Crystallography Open Database"}, "values": {"band_gap_eV": 6.44, "gap_type": "direct", "valence_top_at": "Γ", "conduction_bottom_at": "Γ", "least_direct_gap_eV": 6.44, "band_gap_with_spin_orbit_eV": 6.42}, "ground_state": {"method": "r²SCAN", "program": "dft", "energy_above_hull_meV_per_atom": 0, "band_gap_eV": 5.39, "magnetic_order": "none"}, "notes_on_the_results": {"notes": ["The gap with spin–orbit coupling is HSE06's, less the 0.02 eV that the coupling takes from the gap in r²SCAN on this structure."], "on_the_method": {"known_error": "In our tests on 19 crystals other than halides to which it gave over 6 eV, HSE06 missed the measured gap, mostly an edge of absorption, by 0.65 eV on average, and was usually too narrow."}}, "run_times": {"this_property": ["HSE06 single point with band energies (24 atoms, 36 k-points, bands at 5 k-points): 40 s on 16 vCPUs (AMD EPYC).", "r²SCAN+SOC single point with band energies (24 atoms, 45 k-points, with a search for the band edges over many further k-points): 54 s on 16 vCPUs (AMD EPYC).", "Together these used 25 vCPU-minutes.", "Of these, the runs added for a study of the band edges with spin–orbit coupling (methods run: r²SCAN+SOC) used 14 vCPU-minutes.", "A calculation may also rest on runs that weren't added for it."]}}